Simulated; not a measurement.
{"material": "amorphous SiO₂/largely crystalline HfO₂ with an oxide layer of Bi, at 3.6×10¹⁴ cations/cm²", "family": "thinner and thicker dipole layers between amorphous silica and largely crystalline hafnia", "design": {"dopant": "Bi", "codopant": null, "share": 50, "cations": 4}, "added_cations_1e14_per_cm2": {"Bi": 3.63}, "method": "Learned potentials made this structure. NEP89 quenched the two films, and PET-MAD relaxed them, and then, with every mass set to 25 u, melted the middle of the stack at 5000 K, held it at 3200 K for 4.5 ps, cooled it to 1400 K in 9 ps and then to 100 K, and relaxed it. r²SCAN at 500 eV (PAW, Γ point, dipole correction) then relaxed it for up to 12 steps, towards 0.12 eV/Å. Atoms tagged 0 stayed where the potentials put them, and those tagged 2 moved as one body. The undoped stacks' and crystalline oxides' values were calculated beforehand in the DFT code, with the same PAW files. A threshold shift is the vacuum step of a blank, which is the same stack with a layer of HfO₂, less this stack's. The blank's layer has as many cations as this one. What HSE06 adds to the blank is taken from a blank with eight. No cell was tested for whether bonds still join the silica to the hafnia.", "check_against_measurements": "At this dose the method failed its check. With La, Al and Y, mean shifts from the blank were 0.165 V off, where predicting no shift gives 0.166, though the three came out in the measured order. From the stack with no layer, which wasn't the check's zero, they were 0.05 V off. The measured values were interpolated or scaled from other doses, and the other elements and quantities are unchecked at this one. No measured shift was compared for Bi.", "limits": "There is no silicon channel, gate metal or fixed charge, and the layer was put at the interface by hand. The potentials have no explicit long-range electrostatics. PET-MAD's energies favour large dipoles more than r²SCAN's do, so it probably exaggerates differences between layers. The slab's free faces can set its gap. The melt's height is fixed by an assumed volume for each oxide, which the added thickness mostly repeats.", "note": "This is one small glass. Its step scatters from glass to glass by 0.6 to 1.2 V, depending on the layer, so only the mean of many is a prediction. A state's shares are as the DFT code divides it among the atoms, and another division would give other shares.", "zero_of_the_shifts": "The blank only adds HfO₂ to HfO₂, which should shift nothing, yet its vacuum step lies 0.21 ± 0.05 V from that of the stack with no layer, for an unknown cause. So the zero of these shifts is unsure by about that much, and those from the blank were mostly more negative than the measured ones.", "threshold_shift_of_all_cells_V": {"mean": -0.483, "standard_error": 0.069, "cells": 128, "mean_from_the_stack_with_no_layer": -0.269}, "r2SCAN": {"vacuum_step_hafnia_less_silica_eV": -0.488, "slab_gap_eV": 3.404, "highest_filled_state_shares": {"Si": 0.0, "O": 0.95, "Hf": 0.05, "Bi": 0.0}, "lowest_empty_state_shares": {"Si": 0.02, "O": 0.43, "Hf": 0.04, "Bi": 0.51}, "threshold_shift_V": -1.168, "largest_force_left_eV_per_angstrom": 1.139, "dopants": {"Bi": {"effective_coordination_number": 3.54, "oxygen_bond_angstrom": 2.203, "share_of_its_oxygens_on_Si": 0.54, "share_of_its_oxygens_on_Hf": 0.54}}, "Si_O_Si_bridges": 44, "oxygens_on_one_Si": 8, "O_O_bonds": 0}, "structure_from_the_learned_potentials": {"cell_angstrom": [10.5, 10.5, 28.0], "elements": "Si O O Si O O Si O O O O O O O O O O O Si Si O Si O O O O Si Si O O Si O O Si Si O Si O Si Si O O O O Si Si O O O O O O O Si Si O O O Si Si Si O O Si O O O Si O O O Si O O O O Hf O O O O Hf O O O O Hf O O O O O O Hf O Hf O O Hf O O O O Hf Hf Hf Hf Hf O Hf Hf Hf Hf O Hf Hf Hf O Hf O O O O Hf O Hf O O O O O O O O O O Hf O O Hf O Hf O O Bi O O Bi Bi O Bi O O O", "tags": "0010011010001101100100001001101110110010011110000110110111001001011101011112112111121122221212222122122211212111212211221112211122121222112221121111111111", "positions_angstrom": [[9.808, 4.388, 5.998], [6.827, 3.411, 7.792], [9.264, 6.984, 12.123], [0.954, 9.727, 6.445], [6.502, 7.398, 5.449], [4.991, 6.806, 9.82], [3.004, 4.514, 9.2], [2.878, 5.903, 8.354], [8.659, 7.693, 9.76], [0.759, 0.532, 5.46], [5.803, 4.938, 6.001], [9.678, 7.114, 7.453], [5.242, 6.055, 12.364], [5.136, 10.222, 11.077], [9.866, 4.404, 7.613], [3.038, 8.301, 9.324], [1.68, 0.306, 13.339], [4.779, 7.23, 7.286], [6.358, 0.833, 6.433], [9.696, 1.821, 10.624], [8.28, 4.0, 5.604], [10.03, 7.358, 5.89], [0.396, 3.266, 5.505], [7.738, 0.859, 7.332], [6.134, 4.553, 10.191], [0.888, 8.255, 5.764], [6.811, 3.658, 6.195], [9.875, 7.003, 10.646], [1.838, 10.038, 10.818], [4.859, 0.7, 7.15], [10.451, 4.274, 9.094], [2.977, 8.107, 12.173], [6.649, 3.695, 12.744], [3.263, 0.778, 7.584], [5.805, 3.404, 9.096], [3.515, 4.858, 10.717], [3.914, 7.117, 8.63], [10.159, 9.804, 7.467], [7.645, 2.415, 13.016], [6.037, 6.415, 6.645], [4.265, 3.652, 8.611], [7.768, 6.002, 13.971], [5.684, 1.993, 9.958], [1.531, 3.853, 9.154], [5.013, 5.552, 10.868], [0.844, 1.93, 6.31], [7.196, 6.24, 7.803], [6.655, 10.052, 5.452], [10.175, 5.834, 5.323], [3.34, 1.566, 11.595], [10.174, 5.586, 9.976], [2.39, 1.992, 6.873], [0.802, 7.747, 10.687], [4.41, 1.053, 10.445], [7.415, 8.677, 5.847], [0.65, 1.718, 11.287], [9.54, 3.172, 9.815], [3.409, 0.877, 9.176], [9.21, 0.554, 7.979], [8.287, 7.394, 8.222], [1.889, 0.806, 11.818], [6.299, 2.237, 5.589], [8.869, 8.301, 5.202], [2.25, 8.492, 10.738], [10.222, 1.77, 7.51], [6.961, 8.277, 12.874], [8.601, 1.86, 11.812], [7.224, 4.482, 14.115], [7.6, 8.695, 7.489], [9.192, 0.599, 9.625], [2.43, 9.941, 7.113], [8.357, 7.424, 13.427], [8.097, 5.43, 17.135], [8.22, 0.172, 17.082], [6.191, 5.736, 18.996], [6.197, 8.979, 22.786], [6.173, 4.209, 17.308], [4.77, 8.473, 17.669], [2.699, 8.982, 22.788], [4.331, 3.082, 16.998], [9.714, 7.876, 19.023], [9.664, 9.357, 17.616], [5.969, 1.192, 16.822], [4.444, 6.576, 20.784], [0.969, 2.918, 17.098], [0.826, 0.086, 17.172], [4.442, 2.578, 22.36], [9.695, 6.54, 22.745], [0.945, 9.301, 20.975], [2.695, 3.727, 22.798], [0.937, 5.381, 17.13], [6.193, 1.286, 22.731], [7.965, 3.028, 17.122], [2.696, 10.416, 21.255], [0.938, 1.33, 20.775], [6.197, 10.417, 21.258], [4.441, 1.326, 20.775], [3.584, 0.521, 16.838], [9.697, 10.42, 21.261], [9.697, 8.984, 22.793], [9.721, 5.334, 19.126], [4.446, 9.299, 20.969], [7.946, 1.33, 20.779], [4.447, 7.832, 22.365], [0.982, 1.498, 18.636], [7.838, 1.582, 18.546], [0.943, 2.578, 22.365], [2.645, 4.132, 17.546], [6.19, 3.727, 22.788], [0.901, 6.766, 18.597], [8.074, 6.659, 18.66], [9.722, 4.042, 17.502], [7.948, 7.833, 22.366], [4.29, 5.539, 17.164], [6.194, 5.167, 21.264], [2.694, 5.168, 21.271], [4.307, 6.803, 18.665], [5.6, 9.606, 15.152], [0.946, 7.834, 22.37], [9.694, 1.288, 22.736], [6.126, 2.822, 18.888], [2.685, 0.122, 19.103], [8.416, 3.264, 14.206], [9.696, 5.17, 21.272], [7.949, 6.578, 20.783], [2.51, 9.348, 17.306], [9.687, 2.608, 18.906], [2.574, 7.9, 18.773], [7.946, 4.052, 20.978], [7.95, 9.301, 20.973], [2.648, 5.407, 19.155], [2.696, 6.539, 22.741], [6.173, 0.121, 19.041], [2.691, 1.285, 22.726], [0.945, 4.054, 20.983], [6.199, 6.537, 22.736], [6.33, 9.646, 17.064], [0.744, 8.13, 17.02], [4.441, 4.05, 20.973], [7.944, 2.581, 22.365], [9.693, 3.729, 22.797], [4.466, 1.55, 18.511], [2.725, 2.68, 18.94], [0.942, 6.581, 20.787], [4.725, 1.095, 15.153], [9.721, 0.116, 19.177], [6.168, 4.378, 15.291], [1.218, 8.783, 13.95], [7.144, 10.125, 11.694], [6.811, 1.033, 13.283], [4.795, 7.755, 13.557], [7.73, 8.225, 17.459], [2.779, 8.823, 15.277], [9.234, 8.352, 14.366]]}, "structure_after_r2SCAN": {"cell_angstrom": [10.5, 10.5, 28.0], "elements": "Si O O Si O O Si O O O O O O O O O O O Si Si O Si O O O O Si Si O O Si O O Si Si O Si O Si Si O O O O Si Si O O O O O O O Si Si O O O Si Si Si O O Si O O O Si O O O Si O O O O Hf O O O O Hf O O O O Hf O O O O O O Hf O Hf O O Hf O O O O Hf Hf Hf Hf Hf O Hf Hf Hf Hf O Hf Hf Hf O Hf O O O O Hf O Hf O O O O O O O O O O Hf O O Hf O Hf O O Bi O O Bi Bi O Bi O O O", "tags": "0010011010001101100100001001101110110010011110000110110111001001011101011112112111121122221212222122122211212111212211221112211122121222112221121111111111", "positions_angstrom": [[9.808, 4.388, 5.998], [6.827, 3.411, 7.792], [9.496, 7.028, 12.141], [0.954, 9.727, 6.445], [6.502, 7.398, 5.449], [4.971, 6.799, 9.817], [2.989, 4.503, 9.181], [2.878, 5.903, 8.354], [8.569, 7.59, 9.784], [0.759, 0.532, 5.46], [5.803, 4.938, 6.001], [9.678, 7.114, 7.453], [5.331, 5.858, 12.328], [5.086, 10.137, 10.968], [9.866, 4.404, 7.613], [3.04, 8.342, 9.233], [1.882, 0.49, 13.295], [4.779, 7.23, 7.286], [6.358, 0.833, 6.433], [9.801, 1.724, 10.625], [8.28, 4.0, 5.604], [10.03, 7.358, 5.89], [0.396, 3.266, 5.505], [7.738, 0.859, 7.332], [6.14, 4.542, 10.123], [0.888, 8.255, 5.764], [6.811, 3.658, 6.195], [9.876, 6.969, 10.575], [1.854, 10.008, 10.855], [4.859, 0.7, 7.15], [10.424, 4.209, 9.108], [2.634, 7.845, 12.004], [7.075, 3.418, 12.352], [3.263, 0.778, 7.584], [5.804, 3.382, 9.074], [3.496, 4.841, 10.688], [3.914, 7.117, 8.63], [10.159, 9.804, 7.467], [7.811, 2.103, 12.994], [6.037, 6.415, 6.645], [4.265, 3.652, 8.611], [7.806, 5.697, 13.699], [5.734, 1.933, 9.852], [1.515, 3.838, 9.106], [5.02, 5.511, 10.827], [0.844, 1.93, 6.31], [7.196, 6.24, 7.803], [6.655, 10.052, 5.452], [10.175, 5.834, 5.323], [3.454, 1.617, 11.498], [10.144, 5.482, 10.052], [2.39, 1.992, 6.873], [0.664, 7.861, 10.276], [4.483, 1.006, 10.363], [7.415, 8.677, 5.847], [0.833, 1.766, 11.102], [9.534, 3.066, 9.815], [3.395, 0.848, 9.164], [9.21, 0.554, 7.979], [8.287, 7.394, 8.222], [2.02, 0.863, 11.718], [6.299, 2.237, 5.589], [8.869, 8.301, 5.202], [2.149, 8.448, 10.596], [10.222, 1.77, 7.51], [7.046, 8.024, 12.572], [8.976, 1.563, 11.995], [7.096, 4.252, 13.811], [7.6, 8.695, 7.489], [9.235, 0.531, 9.62], [2.43, 9.941, 7.113], [8.235, 7.181, 13.25], [7.431, 4.642, 16.178], [7.487, -0.706, 16.307], [5.445, 4.832, 18.045], [5.441, 8.018, 21.87], [5.4, 3.413, 16.426], [3.969, 7.508, 16.69], [1.943, 8.021, 21.872], [3.596, 2.204, 15.92], [8.979, 6.949, 18.027], [8.985, 8.401, 16.59], [5.355, 0.403, 16.131], [3.687, 5.615, 19.868], [0.215, 1.99, 16.1], [0.178, -0.801, 16.021], [3.686, 1.618, 21.444], [8.939, 5.579, 21.829], [0.189, 8.34, 20.059], [1.939, 2.766, 21.882], [0.199, 4.478, 16.218], [5.437, 0.325, 21.815], [7.088, 2.246, 16.34], [1.94, 9.455, 20.339], [0.182, 0.37, 19.859], [5.441, 9.456, 20.342], [3.685, 0.365, 19.859], [3.055, -0.402, 16.046], [8.94, 9.459, 20.345], [8.941, 8.023, 21.877], [8.978, 4.392, 18.191], [3.69, 8.338, 20.053], [7.19, 0.369, 19.863], [3.691, 6.872, 21.449], [0.17, 0.564, 17.656], [7.031, 0.742, 17.656], [0.187, 1.617, 21.449], [1.85, 3.222, 16.566], [5.434, 2.766, 21.872], [0.19, 5.821, 17.75], [7.366, 5.775, 17.758], [8.963, 3.153, 16.434], [7.192, 6.872, 21.45], [3.473, 4.647, 16.231], [5.438, 4.206, 20.348], [1.938, 4.207, 20.355], [3.55, 5.842, 17.787], [5.025, 8.808, 14.347], [0.19, 6.874, 21.454], [8.937, 0.327, 21.82], [5.263, 2.023, 18.063], [1.88, -0.762, 18.229], [8.321, 3.024, 14.316], [8.939, 4.209, 20.356], [7.193, 5.618, 19.867], [1.912, 8.426, 16.691], [8.924, 1.676, 17.856], [1.911, 6.963, 18.134], [7.19, 3.092, 20.062], [7.193, 8.34, 20.057], [1.908, 4.443, 18.223], [1.94, 5.578, 21.825], [5.36, -0.806, 18.215], [1.935, 0.324, 21.81], [0.188, 3.093, 20.067], [5.442, 5.576, 21.82], [5.597, 8.836, 16.326], [0.251, 7.244, 16.333], [3.685, 3.089, 20.057], [7.188, 1.62, 21.449], [8.937, 2.768, 21.881], [3.734, 0.706, 17.697], [1.962, 1.774, 17.951], [0.185, 5.62, 19.871], [4.116, 0.502, 14.446], [9.168, -0.842, 18.219], [5.64, 3.97, 14.492], [0.664, 9.088, 13.637], [7.086, 9.858, 11.573], [6.885, 0.786, 13.2], [3.957, 7.045, 13.674], [6.915, 7.344, 16.603], [2.138, 8.091, 14.655], [8.957, 8.055, 14.381]]}, "run_times": ["melt and quench of 2 cells with the learned potential PET-MAD, 64 runs (154 atoms): 1,754 to 5,091 s each on 4 vCPUs (AMD EPYC, Intel Xeon).", "r²SCAN relaxation, 128 runs (154 atoms): 95 to 1,143 s each on 16 vCPUs (AMD EPYC, Intel Xeon).", "HSE06 single point, 4 runs (154 atoms): 344 to 1,081 s each on 16 vCPUs (AMD EPYC, Intel Xeon)."]}